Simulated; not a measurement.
{"formula": "CuMg4Al9Si9O36", "space_group": "P2", "property": "orbital make-up of the electronic states", "method": {"name": "r²SCAN, with Löwdin's projections of the states", "program": "our DFT code", "known_error": "In our tests on 61 crystals, our DFT code and VASP agreed within 0.05 eV on a centre and 1 point on a share nine times in ten, but another choice of orbitals often changes a share by 10 to 60% of itself, and typically moves a centre by 0.1 eV, or by 0.3 for an early metal's d and 0.7 for a metal's p."}, "notes": ["Our DFT code projects the states on free atoms' orbitals, made orthogonal by Löwdin's method, and our own script averages over energy, so counts and shares are approximate.", "A shell's centre is the mean energy of the middle 80% of its filled states, over all its element's atoms, and its marks are the means around their 10% and 90% points. Its count includes its share of the bonds, so a formally empty shell has one too.", "What a shell has below the lowest energy that is counted, as in the 2s bands of N, O and F, is left out, so its count can be short.", "Energies are from the valence-band top, and states are counted down to −12 eV. A shell may have gaps between its marks, so its centre is a mean and needn't be a level. Weight in a distant band can pull a mark far out, and the centre too.", "The shares of the highest filled and the lowest empty state are means over any states that are degenerate with them. Those within 0.3 eV can differ, since a flatter band nearby can outweigh that state.", "The remaining notes are on the crystal's structure and ground state.", "r²SCAN binds monovalent Cu in oxides too weakly against divalent Cu and the metal, by about 0.1 eV for each Cu atom in our test against measurement. So it makes Cu₂O unstable against CuO and Cu, though the real one is stable.", "r²SCAN puts Cu's and Ag's filled d levels too high, so such a compound's gap is typically 0.8 to 1.5 eV too narrow, and can close."], "caution": "Some of these results are doubtful; see the notes after them.", "values": {"filled_shells": {"Cu 3d": {"electrons_per_atom": 9.9, "centre_eV": -0.53, "lower_mark_eV": -1.0, "upper_mark_eV": 0.0}, "Al 3p": {"electrons_per_atom": 0.7, "centre_eV": -5.58, "lower_mark_eV": -7.9, "upper_mark_eV": -3.4}, "Si 3p": {"electrons_per_atom": 0.9, "centre_eV": -6.55, "lower_mark_eV": -8.5, "upper_mark_eV": -4.2}, "O 2p": {"electrons_per_atom": 5.2, "centre_eV": -4.76, "lower_mark_eV": -8.0, "upper_mark_eV": -2.7}}, "shares_within_0.3_eV_of_the_valence_band_top_percent": {"Cu 3d": 85, "O 2p": 9, "Si 3p": 1, "the rest": 5}, "shares_within_0.3_eV_of_the_conduction_band_bottom_percent": {"O 2p": 7, "Al 3p": 5, "Cu 3d": 4, "Si 3p": 3, "the rest": 81}, "shares_of_the_highest_filled_state_percent": {"Cu 3d": 85, "O 2p": 9, "Si 3p": 1, "the rest": 5}, "shares_of_the_lowest_empty_state_percent": {"O 2p": 4, "Cu 3d": 3, "Si 3p": 2, "Al 3p": 2, "the rest": 89}}, "structure": {"cell": {"a": 9.725, "b": 9.417, "c": 9.75, "beta": 119.55}, "sites": [["Cu", "1a", 0, -0.0159, 0], ["Mg", "2e", 0.3398, 0.7351, 0.6769], ["Mg", "2e", 0.3415, 0.2375, 0.6793], ["Al", "1b", 0, 0.2357, 0.5], ["Al", "1b", 0, 0.7375, 0.5], ["Al", "1c", 0.5, 0.2387, 0], ["Al", "1d", 0.5, 0.2413, 0.5], ["Al", "1d", 0.5, 0.7332, 0.5], ["Al", "2e", 0.2576, 0.4868, 0.8923], ["Al", "2e", 0.3541, 0.9868, 0.1014], ["Si", "1c", 0.5, 0.7355, 0], ["Si", "2e", 0.0959, 0.9864, 0.7279], ["Si", "2e", 0.1158, 0.4883, 0.3866], ["Si", "2e", 0.2743, 0.9856, 0.392], ["Si", "2e", 0.3728, 0.4872, 0.2681], ["O", "2e", 0.0598, 0.4968, 0.7551], ["O", "2e", 0.0931, 0.9838, 0.3504], ["O", "2e", 0.1371, 0.1272, 0.6579], ["O", "2e", 0.1389, 0.8449, 0.6594], ["O", "2e", 0.1425, 0.3437, 0.4909], ["O", "2e", 0.147, 0.629, 0.4988], ["O", "2e", 0.1678, 0.9865, 0.9191], ["O", "2e", 0.2466, 0.4893, 0.3311], ["O", "2e", 0.2824, 0.9781, 0.2326], ["O", "2e", 0.2915, 0.4879, 0.0831], ["O", "2e", 0.3469, 0.3421, 0.8592], ["O", "2e", 0.3532, 0.1288, 0.4934], ["O", "2e", 0.354, 0.6404, 0.8721], ["O", "2e", 0.3576, 0.8469, 0.502], ["O", "2e", 0.4673, 0.834, 0.1182], ["O", "2e", 0.4765, 0.1297, 0.1331], ["O", "2e", 0.4838, 0.3471, 0.3462], ["O", "2e", 0.4842, 0.6281, 0.3453]], "relaxed_in": "r²SCAN", "starting_structure": "a calculated one from the Materials Project"}, "ground_state": {"method": "r²SCAN", "program": "our DFT code", "energy_above_hull_meV_per_atom": 36, "magnetic_order": "none"}, "notes_on_the_results": {"notes": ["The rest of the states lies in shells that aren't named, such as most elements' outer s, or in no orbital, as between the atoms. At the conduction-band bottom it is so large that the named shells are a poor description. Most metals' empty p shells aren't projected on, so their neighbours' counts and shares take in part of that weight."]}, "run_times": {"this_property": ["Our DFT code, r²SCAN single point with density of states (59 atoms, 3×3×3 k-mesh, 294-point k-mesh for the density of states): 7.5 min on 16 vCPUs (AMD EPYC)."]}}